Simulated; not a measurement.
{"formula": "Fe3Ga4", "space_group": "C2/m", "property": "electric field gradients and quadrupole couplings", "method": {"name": "r²SCAN", "program": "dft", "known_error": "In our tests on 74 crystals, none a known magnet or with a U, 83 quadrupole couplings lay typically 10% from the measured ones, but small ones can be far off, and in four salts with nearly degenerate d orbitals Fe's Mössbauer splittings were mostly 1.6 to 3 times too large."}, "notes": ["The gradients are for atoms at rest. Vzz is the tensor's principal value of largest size. A coupling is the size of eQVzz/h, for the isotope's tabulated quadrupole moment Q (Stone, IAEA, INDC(NDS)-0833, 2021). A site's number counts its element's sites in the structure's order.", "The gradients are those of the magnetic state, whose order, uneven filling of the orbitals or slight distortion can give a site a gradient or an asymmetry that the structure's symmetry forbids. Where it makes a site's atoms differ, the largest is given. An NQR line leaves out the hyperfine field of that order, which would split it.", "The remaining notes are on the crystal's structure and ground state.", "r²SCAN can give a metal moments that are too large, or that the real one lacks, and can choose the wrong order."], "caution": "Some of these results are doubtful; see the notes after them.", "values": {"sites": {"Fe1": {"Vzz_1e21_V_per_m2": -4.16, "asymmetry": 0.45}, "Fe2": {"Vzz_1e21_V_per_m2": 0.8, "asymmetry": 0.92}, "Fe3": {"Vzz_1e21_V_per_m2": -1.86, "asymmetry": 0.02}, "Fe4": {"Vzz_1e21_V_per_m2": 1.91, "asymmetry": 0.32}, "Ga1": {"Vzz_1e21_V_per_m2": -10.4, "asymmetry": 0.18, "Vzz_axis": "towards a neighbouring Fe", "isotope": "69Ga", "quadrupole_coupling_size_MHz": 43.1, "highest_NQR_line_MHz": 21.7}, "Ga2": {"Vzz_1e21_V_per_m2": 14.2, "asymmetry": 0.35, "Vzz_axis": "at 88° to its shortest bond (to Fe)", "isotope": "69Ga", "quadrupole_coupling_size_MHz": 58.6, "highest_NQR_line_MHz": 29.9}, "Ga3": {"Vzz_1e21_V_per_m2": 13.6, "asymmetry": 0.14, "Vzz_axis": "at 81° to its shortest bond (to Fe)", "isotope": "69Ga", "quadrupole_coupling_size_MHz": 56.4, "highest_NQR_line_MHz": 28.3}, "Ga4": {"Vzz_1e21_V_per_m2": 11.4, "asymmetry": 0.26, "Vzz_axis": "at 81° to its shortest bond (to Fe)", "isotope": "69Ga", "quadrupole_coupling_size_MHz": 47.0, "highest_NQR_line_MHz": 23.8}}}, "structure": {"cell": {"a": 10.075, "b": 7.624, "c": 7.806, "beta": 106.38}, "sites": [["Fe", "2a", 0, 0, 0], ["Fe", "4i", 0.2212, 0, 0.6398], ["Fe", "4i", 0.4914, 0, 0.3056], ["Fe", "8j", 0.136, 0.2019, 0.8473], ["Ga", "4i", 0.0406, 0, 0.3476], ["Ga", "4i", 0.2664, 0, 0.0807], ["Ga", "8j", 0.1086, 0.2965, 0.1514], ["Ga", "8j", 0.1467, 0.3159, 0.5465]], "relaxed_in": "r²SCAN", "starting_structure": "a measured one from the Crystallography Open Database"}, "ground_state": {"method": "r²SCAN", "program": "dft", "energy_above_hull_meV_per_atom": 0, "magnetic_order": "antiferromagnetic"}, "notes_on_the_results": {"notes": ["By Löwdin's projections, Ga2's p orbital along the axis of Vzz holds 0.60 electrons, and the two across it 0.90 each on average; Ga3's p orbital along the axis of Vzz holds 0.57 electrons, and the two across it 0.88 each on average; Ga4's p orbital along the axis of Vzz holds 0.60 electrons, and the two across it 0.85 each on average. These counts move charge from anions to cations, so they compare only between sites with like neighbours, and to about 0.03 electron. They can explain a change of tens of percent in a gradient, but no smaller one.", "At Fe1, Fe2, Fe3 and Fe4, a coarser mesh of k-points may change the gradient by up to a quarter, or by 0.04 × 10²¹ V/m² where it is small.", "Where the asymmetry is near 1, Vzz's sign and axis say little."]}, "run_times": {"this_property": ["r²SCAN single point with electric field gradients, 2 runs (42 atoms, spin-polarised): 68 s (98 k-points) and 2.3 min (192 k-points) on 16 vCPUs (AMD EPYC).", "r²SCAN single point (42 atoms, 192 k-points, spin-polarised): 2.9 min on 16 vCPUs (AMD EPYC).", "Together these used 1.7 vCPU-hours."]}}